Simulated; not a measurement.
{"series": "A free film of polar orthorhombic (Pca2₁) ZrO2 with (111) faces, 5 layers of cations thick, at -3% biaxial strain", "what_changes": "what cancels the polarisation's bound charge", "about": "These values are gathered from the members' own records, and the series may have further members that aren't given here. A pair of members is compared in the methods that have both. The methods disagree on it if two put it in opposite orders, each by more than any stated margin, and it's otherwise too close to tell if one is within that margin. Signs are counted likewise. A percentage is null where the mean size is within the margin. Agreement between methods doesn't show that they're right.", "quantities": [{"quantity": "the film's gap, in eV", "methods_and_checks": [{"for": ["nothing"], "about": "Single points, in VASP unless another code is named, on r²SCAN+rVV10 structures that the learned potential PET-MAD searched, at 0 K with static nuclei. One-shot HSE06 is HSE06's energy and levels on r²SCAN+rVV10's orbitals, without self-consistency. The crystals' ionisation energies in HSE06, one-shot or self-consistent, against 9 from photoemission on oxides and GaN: 7% off on average (our mark is 10%), and 3 are too large in size; the changes between them are 71% off (mark 50%), and 24 of 27 go the right way. This missed our marks. A search with twice the effort, from another seed, found a lower form, by over 0.02 J/m², in 0 of 40 bare films that keep their phase. The largest gain was 0.00 J/m², or 0% of their mean surface energy. The records give the forms so found, but a film with no such start may have missed as much. One-shot gaps are wider than self-consistent ones by 10% in TiO2, 32% in CeO2, and within 5% of them in our other compounds that had both."}, {"for": ["1 × (OH⁻ added on the polarisation's positive face and H⁺ added on its negative one)"], "about": "Single points, in VASP unless another code is named, on r²SCAN+rVV10 structures that the learned potential PET-MAD searched, at 0 K with static nuclei. One-shot HSE06 is HSE06's energy and levels on r²SCAN+rVV10's orbitals, without self-consistency. The crystals' ionisation energies in HSE06, one-shot or self-consistent, against 9 from photoemission on oxides and GaN: 7% off on average (our mark is 10%), and 3 are too large in size; the changes between them are 71% off (mark 50%), and 24 of 27 go the right way. This missed our marks. A search with twice the effort, from another seed, found a lower form, by over 0.02 J/m², in 3 of 34 films with an ending or moved ions that keep their phase. The largest gain was 0.09 J/m², or 8% of their mean surface energy. The records give the forms so found, but a film with no such start may have missed as much. With hydrogen on the faces, the levels depend on which of several nearly tied arrangements is lowest. In 33 of our first 94 watered films with several forms, those within 0.1 eV of each other differed by over 0.5 eV in the vacuum's step, and by up to 1.9 eV, or 30% of an ionisation energy. One-shot gaps are wider than self-consistent ones by 10% in TiO2, 32% in CeO2, and within 5% of them in our other compounds that had both."}], "members": [{"member": "nothing", "note": "It has left its phase, as it was cut, and its middle fits the tetragonal (P4₂/nmc) crystal.", "r²SCAN+rVV10": 4.35, "one-shot HSE06": 5.58}, {"member": "1 × (OH⁻ added on the polarisation's positive face and H⁺ added on its negative one)", "r²SCAN+rVV10": 4.29, "one-shot HSE06": 5.49}], "agreement": {"margin": 0.05, "one-shot HSE06 against r²SCAN+rVV10": {"on_each_member's_sign": {"agree": 2, "disagree": 0}, "on_each_pair's_order": {"agree": 1, "disagree": 0}, "mean_difference": 1.22, "mean_absolute_difference_as_percent_of_the_mean_size": 28.1, "mean_absolute_difference_in_changes_between_members_as_percent_of_their_mean_size": 50.0}}}, {"quantity": "the vacuum's level beside the polarisation's negative face, over that beside its positive one, in eV", "methods_and_checks": [{"for": ["nothing"], "about": "Single points, in VASP unless another code is named, on r²SCAN+rVV10 structures that the learned potential PET-MAD searched, at 0 K with static nuclei. One-shot HSE06 is HSE06's energy and levels on r²SCAN+rVV10's orbitals, without self-consistency. It hasn't been checked against measurements. A search with twice the effort, from another seed, found a lower form, by over 0.02 J/m², in 0 of 40 bare films that keep their phase. The largest gain was 0.00 J/m², or 0% of their mean surface energy. The records give the forms so found, but a film with no such start may have missed as much."}, {"for": ["1 × (OH⁻ added on the polarisation's positive face and H⁺ added on its negative one)"], "about": "Single points, in VASP unless another code is named, on r²SCAN+rVV10 structures that the learned potential PET-MAD searched, at 0 K with static nuclei. One-shot HSE06 is HSE06's energy and levels on r²SCAN+rVV10's orbitals, without self-consistency. It hasn't been checked against measurements. A search with twice the effort, from another seed, found a lower form, by over 0.02 J/m², in 3 of 34 films with an ending or moved ions that keep their phase. The largest gain was 0.09 J/m², or 8% of their mean surface energy. The records give the forms so found, but a film with no such start may have missed as much. With hydrogen on the faces, the levels depend on which of several nearly tied arrangements is lowest. In 33 of our first 94 watered films with several forms, those within 0.1 eV of each other differed by over 0.5 eV in the vacuum's step, and by up to 1.9 eV, or 30% of an ionisation energy."}], "members": [{"member": "nothing", "note": "It has left its phase, as it was cut, and its middle fits the tetragonal (P4₂/nmc) crystal.", "r²SCAN+rVV10": 0.0, "r²SCAN": 0.0, "PBEsol": 0.0, "LDA": 0.0}, {"member": "1 × (OH⁻ added on the polarisation's positive face and H⁺ added on its negative one)", "r²SCAN+rVV10": 0.08, "r²SCAN": 0.07, "PBEsol": 0.07, "LDA": 0.07}], "agreement": {"margin": 0.05, "all methods": {"on_each_member's_sign": {"agree": 1, "disagree": 0, "too_close_to_tell": 1}, "on_each_pair's_order": {"agree": 1, "disagree": 0}}, "r²SCAN against r²SCAN+rVV10": {"on_each_member's_sign": {"agree": 1, "disagree": 0, "too_close_to_tell": 1}, "on_each_pair's_order": {"agree": 1, "disagree": 0}, "mean_difference": -0.005, "mean_absolute_difference_as_percent_of_the_mean_size": null, "mean_absolute_difference_in_changes_between_members_as_percent_of_their_mean_size": 12.5}, "PBEsol against r²SCAN+rVV10": {"on_each_member's_sign": {"agree": 1, "disagree": 0, "too_close_to_tell": 1}, "on_each_pair's_order": {"agree": 1, "disagree": 0}, "mean_difference": -0.005, "mean_absolute_difference_as_percent_of_the_mean_size": null, "mean_absolute_difference_in_changes_between_members_as_percent_of_their_mean_size": 12.5}, "LDA against r²SCAN+rVV10": {"on_each_member's_sign": {"agree": 1, "disagree": 0, "too_close_to_tell": 1}, "on_each_pair's_order": {"agree": 1, "disagree": 0}, "mean_difference": -0.005, "mean_absolute_difference_as_percent_of_the_mean_size": null, "mean_absolute_difference_in_changes_between_members_as_percent_of_their_mean_size": 12.5}}}]}